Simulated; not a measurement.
{"formula": "Rb2SrCdBr6", "space_group": "P2_1/c", "property": "spin–orbit splittings at the band edges", "method": {"name": "r²SCAN with spin–orbit coupling", "program": "dft", "known_error": "In our tests on 11 semiconductors with no atom heavier than tellurium, r²SCAN's split-off energies were typically 5% under the measured ones (in Carrier and Wei, arXiv:cond-mat/0403409), while its gaps are usually too narrow, and its spin splittings have had only one test against measurement (Sakano et al., arXiv:1205.3005)."}, "notes": ["The bands, and so the gap, were made self-consistent with spin–orbit coupling, with no atom moved.", "The crystal has an inversion, which with time reversal keeps every level twofold, so no band's spins are split.", "Coordinates of k are in the reciprocal axes of the conventional cell.", "The remaining notes are on the crystal's structure and ground state.", "The gap of a halide in r²SCAN+rVV10 is typically 25 to 35% too narrow, by our tests."], "values": {"r²SCAN_gap_without_the_coupling_eV": 4.1, "r²SCAN_gap_with_the_coupling_eV": 3.97, "valence_top_at": "zone-boundary point k = (0, 0.5, 0.5)", "conduction_bottom_at": "Γ", "valence_spin_splitting_meV": 0, "valence_spin_splitting_coefficient_α_eV_Å": 0, "conduction_spin_splitting_meV": 0, "conduction_spin_splitting_coefficient_α_eV_Å": 0}, "structure": {"cell": {"a": 7.641, "b": 8.093, "c": 13.461, "beta": 124.08}, "sites": [["Rb", "4e", 0.2794, 0.0776, 0.7524], ["Sr", "2a", 0, 0, 0], ["Cd", "2d", 0.5, 0, 0.5], ["Br", "4e", 0.1701, 0.0151, 0.2615], ["Br", "4e", 0.2453, 0.685, 0.0449], ["Br", "4e", 0.3662, 0.2062, 0.046]], "relaxed_in": "r²SCAN+rVV10", "starting_structure": "a calculated one from the Alexandria database"}, "ground_state": {"method": "r²SCAN+rVV10", "program": "dft", "energy_above_hull_meV_per_atom": 33, "magnetic_order": "none"}, "notes_on_the_results": {"notes": ["Without the coupling, neither edge is a threefold level that lies clear of the other bands, so no split-off energy is given."]}, "run_times": {"this_property": ["r²SCAN single point (20 atoms, 18 k-points): 23 s on 4 vCPUs (Intel Xeon).", "r²SCAN single point (20 atoms, 60 k-points): 16 s on 16 vCPUs (Intel Xeon).", "r²SCAN single point with band energies, 2 runs (20 atoms, 18 k-points): 16 s (bands at 47 k-points) and 29 s (bands at 39 k-points) on 16 vCPUs (Intel Xeon).", "r²SCAN+SOC single point with band energies (20 atoms, 18 k-points, with a search for the band edges over many further k-points): 46 s on 16 vCPUs (Intel Xeon).", "Together these used 30 vCPU-minutes."]}}